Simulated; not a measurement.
{"fragment": "CH3CH2OH", "formula": "C2H6O", "covered_by": "(EtCp)*, 4 in the cell, or 2.3 a nm²", "abbreviations": {"EtCp": "ethylcyclopentadienyl, C7H9"}, "face": "Mo(110)", "about": "Part of a network of reactions for the thermal atomic layer deposition of Mo on itself. The slab was cut from the crystal at rev-vdW-DF2's lattice (a = 3.149 Å), and is 6.7 Å thick, with its lowest 50% of atoms held. In rev-vdW-DF2's tests of this slab with Cl, CO and an adatom, a finer k-mesh than the energies' moved an energy of adsorption by up to 0.03 eV (1.5%), a wider cell (where the site was the same) by 0.02 eV (0.8%), and more held layers by 0.02 eV (0.9%), where the percentages are of those energies' mean size. ", "method": "Plane-wave PAW DFT in our DFT code. rev-vdW-DF2 made the structures and vibrations, from starts that learned potentials proposed, and r²SCAN+rVV10, optB88-vdW and RPBE are single points on those structures. optB88-vdW is close kin to rev-vdW-DF2, so their agreement shows little. RPBE has no dispersion, so it binds large fragments too weakly, to the slab and to each other. A star marks what is adsorbed. Energies are electronic, with no zero-point energy unless they say so. PET-MAD ran with D3 dispersion. The slab is Mo100, with its lowest 50 atoms held, in a cell of 1.75 nm² by 25 Å, with a dipole correction. Its k-mesh is 2×2 shifted for structures and 3×3 for energies, which are extrapolated from a Gaussian smearing of 0.2 eV. Each energy had a search for lower electronic states. rev-vdW-DF2's also tested for a magnet, and the other methods have spin only where it found one. In a bond or a structure the slab's atoms are marked (s) and the layer's (l), and z is from the slab's highest atom under the layer alone. Atoms count as bonded within 1.22 times the sum of their covalent radii plus 0.1 Å, and hollows of different stacking aren't told apart. Wavenumbers are with the slab held still, so by the reduced mass the stretch of a bond to one of its atoms is too low, by up to about half where that atom is much the lighter. The layer is held still too, so the stretch of a heavy atom's bond to one of its light atoms can be several times too low. The layer's copies are spectators, and whatever the equation names is added to them. Every structure has that same count, which stay whole on the slab but are arranged anew, and its energy is taken against the layer alone, as its own search arranged it, which needn't be the lowest way. What is added can squeeze the spectators into the rest of a small cell, which can cost more than on a wide face at this coverage. Only a metal atom that is added, bare or in a complex, may bond to spectators, and not if one of its ligands is their like. Any other bond to one counts as another species, and so as another step. Whether such a layer would form, or last at a process's temperature, isn't tested here.", "the_layer_alone_in_rev-vdW-DF2": {"copies_by_their_bonds": {"C to 1 Mo; C to 2 Mo (×4)": 3, "C to 1 Mo (×2); C to 2 Mo; C to 3 Mo (×2)": 1}}, "known_errors": ["Against 9 binding energies of H, O and small molecules on Ru, Rh and Ir, derived from measurements, the mean absolute error was 0.33 eV (29% of the mean size) in rev-vdW-DF2, 0.49 (43%) in r²SCAN+rVV10, 0.33 (29%) in optB88-vdW and 0.29 (25%) in RPBE. In rev-vdW-DF2, all of them were too strong. RPBE's error is mostly that of NH₃ and two alkanes, which it binds too weakly or not at all. In rev-vdW-DF2, 7 differences between them of over 0.2 eV (0.61 on average) were 25% off, and 100% had the right sign. So rev-vdW-DF2 missed our pass mark (0.2 eV and 25%, with differences under 50% off and 85% right in sign). Trends between faces are barely tested. No measured case had a halogen, a precursor or a large ligand, or was on Mo or a compound.", "That check is of clean faces. Among spectators only two values were checked, water's binding among O on Ru and CO's barrier to burning among O on Rh (with 0.44 of a layer, against the measured 0.5), and the mean absolute error was 0.18 eV (20% of the mean size) in rev-vdW-DF2, 0.33 (37%) in r²SCAN+rVV10, 0.18 (21%) in optB88-vdW and 0.27 (30%) in RPBE. These are too few for a pass.", "A lower arrangement may exist. A fragment that is no step's reactant has seldom had such a start.", "Of 161 random states and tops on covered faces, a search twice as long from another seed found one lower by over 0.1 eV for 29 (18%), by 1.12 eV at most, and only a higher one for 25. It found one for 1 of the 2 that had none.", "In 14 random cases with no spin in the narrower cells, VASP's r²SCAN+rVV10 gave the saddles' heights over their two ends within 0.008 eV of this program's on average (1.0% of their mean size), and 0.04 eV at worst."], "search": "The learned potential PET-MAD relaxed 73 starts, and then 32 changes to the lowest. Another learned potential relaxed the lowest again. DFT relaxed 4 of the proposed structures.", "reaction": "CH3CH2OH(g) → CH3CH2OH*", "its_energy_eV": {"covered": {"rev-vdW-DF2": -0.48, "r²SCAN+rVV10": -0.55, "signs": "differ, but only by RPBE's"}, "clean": {"rev-vdW-DF2": -0.92, "r²SCAN+rVV10": -1.08, "optB88-vdW": -0.96, "RPBE": -0.14}}, "rise_from_the_clean_face_eV": {"rev-vdW-DF2": 0.45, "r²SCAN+rVV10": 0.52, "signs": "agree"}, "in_rev-vdW-DF2": {"bonded": "it lies clear of the slab", "bonded_on_the_clean_face": "O to 2 Mo", "bonds_to_the_slab_Å": "none, and the nearest contact is 2.94 Å", "own_bonds_Å": {"C1–H2": 1.1, "C1–H3": 1.1, "C1–H4": 1.1, "C1–C5": 1.52, "C5–H6": 1.11, "C5–H7": 1.11, "C5–O8": 1.43, "O8–H9": 0.99}, "bader_charge_e": -0.08, "bader_charges_e": {"C1": 0.04, "H2": -0.01, "H3": -0.0, "H4": -0.0, "C5": 0.51, "H6": -0.01, "H7": -0.01, "O8": -1.08, "H9": 0.5}, "work_function_eV": {"the_layer_alone": 3.34, "with_it": 3.34}, "wavenumbers_cm-1": "41 55 65 71 109 130 257 412 544 790 876 1015 1064 1128 1232 1260 1352 1388 1431 1443 1464 2872 2910 2945 3012 3017 3278", "to_the_nearest_spectators_Å": ["O8–H(l) 2.25", "H9–H(l) 2.25", "O8–H(l) 2.49"], "structure_Å": "C1 0.00 0.00 5.52; H2 -0.17 0.73 6.32; H3 1.07 -0.02 5.28; H4 -0.29 -1.00 5.89; C5 -0.81 0.36 4.29; H6 -0.50 1.35 3.91; H7 -1.89 0.42 4.54; O8 -0.59 -0.65 3.30; H9 -0.80 -0.30 2.40; H(l) 1.26 0.37 2.49; H(l) -3.00 0.16 2.46; H(l) 0.86 -2.48 2.42"}, "notes": ["Some of the clean face's values are from a cell of another width.", "CH3CH2OH* is bound differently on the clean face (O to 2 Mo), so the two faces' values are of unlike states."], "run_times": ["a search for a fragment's layers with the learned potential PET-MAD (244 atoms): 8,285 s on 16 vCPUs (AMD EPYC).", "anneals by molecular dynamics, and relaxations with a learned potential, and not DFT (164 atoms): 132 s on one shared H100.", "relaxations with a learned potential, and not DFT, 2 runs (164 to 173 atoms): 2 s each on one shared H100.", "rev-vdW-DF2 relaxation of a slab in our DFT code, 8 runs (164 to 173 atoms): 325 to 1,484 s each on 16 vCPUs (AMD EPYC, Intel Xeon).", "a run of our DFT code that needed more memory, 2 runs (164 to 173 atoms): 347 to 1,045 s each on 16 vCPUs (AMD EPYC, Intel Xeon).", "rev-vdW-DF2 single point on a slab in our DFT code, with a search for lower electronic states, 2 runs (164 to 173 atoms): 299 to 442 s each on 32 vCPUs (AMD EPYC).", "a search for a fragment's poses with the learned potential PET-MAD (109 atoms): 485 s on 16 vCPUs (AMD EPYC).", "a search for a fragment's poses among spectators with the learned potential PET-MAD (173 atoms): 835 s on 16 vCPUs (AMD EPYC).", "rev-vdW-DF2 single point on a slab in our DFT code, with a search for lower electronic states, 2 runs (164 atoms): 218 to 1,869 s each on 16 vCPUs (Intel Xeon).", "r²SCAN+rVV10 single point on a slab in our DFT code, with a search for lower electronic states, 2 runs (164 to 173 atoms): 307 to 633 s each on 16 vCPUs (AMD EPYC, Intel Xeon).", "optB88-vdW single point on a slab in our DFT code, with a search for lower electronic states, 2 runs (164 to 173 atoms): 138 to 244 s each on 16 vCPUs (AMD EPYC, Intel Xeon).", "RPBE single point on a slab in our DFT code, with a search for lower electronic states, 2 runs (164 to 173 atoms): 94 to 348 s each on 16 vCPUs (AMD EPYC, Intel Xeon).", "rev-vdW-DF2 force constants of an adsorbate by finite differences in our DFT code, 2 runs (173 atoms): 1,044 to 1,184 s each on 16 vCPUs (AMD EPYC)."]}